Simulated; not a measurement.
{"formula": "MgCdTe2", "space_group": "R3m", "property": "band gap's change with temperature", "method": {"name": "the non-adiabatic theory of Allen, Heine and Cardona, with r²SCAN's electrons and harmonic phonons from displaced atoms in a supercell, and a learned potential's thermal expansion", "program": "VASP 6.6.1, with our DFT code for the Born charges, the electronic permittivity and the expansion's effect on the gap; UPET 0.3.1 for the learned potentials; phonopy 4.13.0 to test the phonons; and our own scripts for the force constants, the longest polar waves, Fröhlich's estimate and the expansion", "known_error": "In our tests on tetrahedral group IV, III–V and II–VI semiconductors, 12 slopes near 300 K were typically 12% off measurement, mostly too gentle, and 15 zero-point shifts 40% off (most against the values in Miglio et al., arXiv:2011.12765), mostly too large in size, but other crystals may err far more: in LiH the method missed nearly all of the gap's measured fall from 0 to 300 K."}, "notes": ["Each shift, and each change of the cell, is from the static crystal, whose atoms are at rest. A band edge's shift is positive upward in energy. The edges' wave vectors are the ground state's, and a real or warm crystal may order its valleys otherwise. Excitons, spin–orbit coupling and the phonons' anharmonicity are left out.", "The thermal expansion is by the quasi-harmonic approximation to first order, in the learned potential PET-OMAD, on a structure that the potential relaxed and DFT didn't. Its strains are put on the cell that is given, and DFT gives their effect on the gap.", "Such potentials' expansions are typically 10 to 20% off measurement, and sometimes far more, and they often err on which axis expands more.", "The phonons were calculated in one supercell, of 108 atoms and with one wave vector for its electrons, and interpolated to a mesh of 24×24×24, with a correction for longer polar waves.", "The interpolation has the atoms' dipoles but not their quadrupoles, which overstates the piezoelectric coupling to sound, and can steepen the gap's fall by a few hundredths of a meV/K.", "With Te, spin–orbit coupling can change an edge and its shift.", "The vibrations are calculated without rVV10, in the cell that was relaxed with it.", "Fröhlich's binding, αħω, is what the field of the polar phonons alone would give a carrier at its band edge, and is only for comparison. Its mass is the square of the mean of √m over directions and over the edge's bands, a polar phonon's energy from the edge.", "The gap at 300 K is the ground state's gap without spin–orbit coupling plus the shift, so it has that gap's error.", "The remaining notes are on the crystal's structure and ground state.", "The gap in r²SCAN+rVV10 is typically 20 to 30% too narrow, by our tests.", "With spin–orbit coupling a gap in r²SCAN+rVV10 is usually too narrow, so it needn't be nearer the real one than the gap without."], "values": {"slope_at_300_K_meV_per_K": -0.61, "zero_point_shift_meV": -73, "shift_at_300_K_meV": -218, "change_from_0_to_300_K_meV": -145, "band_gap_at_300_K_in_r²SCAN+rVV10_eV": 1.63, "by_vibrations_at_a_fixed_lattice": {"slope_at_300_K_meV_per_K": -0.54, "zero_point_shift_meV": -58, "shift_at_300_K_meV": -193}, "by_thermal_expansion": {"slope_at_300_K_meV_per_K": -0.07, "zero_point_shift_meV": -15, "shift_at_300_K_meV": -26}, "valence_edge_at_a_fixed_lattice": {"at": "Γ", "slope_at_300_K_meV_per_K": 0.3, "zero_point_shift_meV": 36, "shift_at_300_K_meV": 108}, "conduction_edge_at_a_fixed_lattice": {"at": "Γ", "slope_at_300_K_meV_per_K": -0.24, "zero_point_shift_meV": -23, "shift_at_300_K_meV": -84}, "frohlich_coupling": {"hole": 0.91, "electron": 0.43}, "frohlich_binding_meV": {"hole": 23, "electron": 11}, "frohlich_mass_m_e": {"hole": 0.63, "electron": 0.14}, "mean_electronic_permittivity": 6.1, "mean_static_permittivity": 8.7, "mean_polar_phonon_meV": 25, "mean_phonon_meV": 16, "rms_displacement_along_one_axis_pm": {"Mg": {"0 K": 6.4, "300 K": 14.9}, "Cd": {"0 K": 4.9, "300 K": 16.1}, "Te": {"0 K": 4.4, "300 K": 14.0}}, "volume_change_in_a_learned_potential_percent": {"0 K": 0.42, "300 K": 0.71}, "axes_change_at_300_K_in_a_learned_potential_percent": {"a": 0.16, "c": 0.4}}, "structure": {"cell": {"a": 4.585, "c": 22.399}, "sites": [["Mg", "3a", 0, 0, 0], ["Cd", "3a", 0, 0, 0.4986], ["Te", "3a", 0, 0, 0.3725], ["Te", "3a", 0, 0, 0.8755]], "relaxed_in": "r²SCAN+rVV10", "starting_structure": "a calculated one from the Alexandria database"}, "ground_state": {"method": "r²SCAN+rVV10", "program": "our DFT code", "energy_above_hull_meV_per_atom": 2, "band_gap_eV": 1.85, "band_gap_with_spin_orbit_eV": 1.59, "magnetic_order": "none"}, "notes_on_the_results": {"notes": ["A second learned potential, PET-MAD, gives its own expansion, likewise of a structure that it relaxed, which moves the gap by −12 meV at 0 K and −14 meV at 300 K, with a slope of −0.038 meV/K.", "Halving that mesh moves the shifts at 0 and 300 K by 10 and 1 meV, and the slope by 0.03 meV/K.", "In VASP's runs for the vibrations, the gap between the wave vectors of the ground state's edges is 1.88 eV before any shift."]}, "run_times": {"this_property": ["Our DFT code, r²SCAN single point (4 atoms, 108 k-points): 6 s on 4 vCPUs (AMD EPYC).", "Our DFT code, r²SCAN DFPT permittivity and Born charges with their ground state (4 atoms, 108 k-points, 500-point k-mesh for the density and further k-points of its own for the field's response): 60 s on 4 vCPUs (AMD EPYC).", "The learned potential PET-OMAD, relaxation, and quasi-harmonic phonons in supercells (4-atom unit cell): 49 s on 4 vCPUs (AMD EPYC).", "Our DFT code, r²SCAN+rVV10 single point, 7 runs (4 atoms, 256 k-points): 7 to 9 s each on 4 vCPUs (AMD EPYC), summing to 52 s.", "Our DFT code, r²SCAN+rVV10 single point with band energies, 7 runs (4 atoms, 64 k-points, bands at 39 k-points): 6 to 8 s each on 4 vCPUs (AMD EPYC), summing to 49 s.", "The learned potential PET-MAD, relaxation, and quasi-harmonic phonons in supercells (4-atom unit cell): 56 s on 4 vCPUs (AMD EPYC)."]}}